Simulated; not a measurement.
{"formula": "Sn3Sb2Se6", "space_group": "P-3", "property": "lattice thermal conductivity", "of": {"temperature_K": 300}, "method": {"name": "harmonic phonons by finite displacements in r²SCAN+rVV10", "program": "Our DFT code for the forces and phonopy 4.13 for the interpolation, with our own scripts for the force constants and sums", "known_error": "In our tests of r²SCAN, 11 of 136 crystals with a measured structure had an imaginary mode, and in 7 crystals whose lowest mode was at 20i to 73i cm⁻¹, VASP's lay within 9 cm⁻¹ of it."}, "notes": ["The electrons are smeared by 0.15 eV, which weakens any anomaly that comes from the Fermi surface.", "In a metal an imaginary mode can depend on the functional: in our test on a compound without moments, one of about 70i cm⁻¹ in r²SCAN was a real 75 in PBEsol.", "The k-points can move a metal's low modes far: in our tests a denser mesh raised one by half in one metal, and made a large imaginary one real in another.", "The values leave out spin–orbit coupling."], "caution": "The crystal's structure or ground state is in some doubt; see the notes after the results.", "values": {"conductivity_W_per_m_K": null}, "structure": {"cell": {"a": 7.335, "c": 6.886}, "sites": [["Sn", "1a", 0, 0, 0], ["Sn", "2d", "1/3", "2/3", 0.4506], ["Sb", "2d", "1/3", "2/3", 0.952], ["Se", "6g", 0.0634, 0.3492, 0.7382]], "relaxed_in": "r²SCAN+rVV10", "starting_structure": "a calculated one from the Alexandria database"}, "ground_state": {"method": "r²SCAN+rVV10", "program": "our DFT code", "energy_above_hull_meV_per_atom": 96, "magnetic_order": "none"}, "notes_on_the_results": {"notes": ["No conductivity was calculated, since the Boltzmann equation needs every phonon to be real.", "There are imaginary modes at 1 of the 4 wavevectors that were calculated. The lowest calculated mode is 12i cm⁻¹ at M. It has 58% of its kinetic energy on Se, 26% on Sn and 16% on Sb. Se moves furthest. So the crystal, as calculated, would probably distort at 0 K, unless zero-point motion prevents it. Heat can make such a structure stable, which harmonic phonons can't show.", "The remaining notes are on the crystal's structure and ground state.", "The ground state's bands, in r²SCAN+rVV10, touch or overlap only slightly, and that functional can close a real gap."]}, "run_times": {"this_property": ["Our DFT code, r²SCAN+rVV10 single point, 74 runs: from 17 s (11 atoms, 216 k-points) to 3.7 min (22 atoms, 288 k-points) on 16 vCPUs, summing to 1.8 h.", "phonopy, phonon spectrum and thermal properties from given force constants (11 atoms): 2 s on 4 vCPUs (AMD EPYC).", "phonopy, phonon density of states from given force constants (11 atoms): 2 s on 4 vCPUs (AMD EPYC).", "Together these used 28 vCPU-hours."]}}